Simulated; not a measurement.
{"formula": "La2Ir2Al3", "space_group": "C2/m", "property": "Mössbauer parameters", "of": {"nucleus": "193Ir"}, "method": {"name": "r²SCAN", "program": "our DFT code", "known_error": "These runs use's own PAW data, which differ from the ground state's."}, "notes": ["Spin–orbit coupling is left out, which can move the gradients at and beside Ir. In our tests it moved some heavy elements' by next to nothing, and Bi's in Bi₂Se₃ by over half."], "structure": {"cell": {"a": 10.888, "b": 4.156, "c": 7.372, "beta": 118.45}, "sites": [["La", "4i", 0.36, 0, 0.2357], ["Ir", "4i", 0.3696, 0, 0.7924], ["Al", "2a", 0, 0, 0], ["Al", "4i", 0.153, 0, 0.4329]], "relaxed_in": "r²SCAN", "starting_structure": "a calculated one from the Alexandria database"}, "values": {"sites": {"Ir": {"isomer_shift_mm_per_s": 1.12, "quadrupole_splitting_mm_per_s": 3.95, "Vzz_1e21_V_per_m2": 25.0, "asymmetry": 0.4, "Vzz_axis": "at 82° to its shortest bond (to Al)"}}}, "ground_state": {"method": "r²SCAN", "program": "our DFT code", "energy_above_hull_meV_per_atom": 15, "magnetic_order": "none"}, "repeats": [{"of": "a Mössbauer calculation", "report": ["Mössbauer parameters of ¹⁹³Ir, by VASP in r²SCAN, for the crystal at rest and without moments. Every atom is held where it was in our DFT code's calculation of the quadrupole splitting.", "Ir: quadrupole splitting +4.85 mm/s, from Vzz = +30.5 at 82° to its shortest bond (to Al) and η = 0.44.", "Vzz is in 10²¹ V/m², and the splitting is for Q = +751 mb.", "Spin–orbit coupling is left out, which can move the gradients at and beside Ir.", "By ABINIT in r²SCAN, with every atom held where it was in our DFT code's calculation, the isomer shift of ¹⁹³Ir is +1.04 mm/s at Ir. ABINIT freezes the core electrons, so it has a straight-line calibration of its own, which misses 7 measured sites by 0.18 mm/s on average.", "ABINIT's shift is for our DFT code's structure, and comes from a line of its own, fitted to nearly the same measured crystals. The number of sites follows from the structure, which the repeat holds, so it isn't checked.", "In our repeats of about 150 crystals, VASP's gradients of over 10²¹ V/m² at Os to Hg differed in size from those of our DFT code by a median 19%, and were the larger four times in five."]}], "notes_on_the_results": {"notes": ["The parameters are for atoms at rest. Velocities are for the γ ray of 73 keV. The splitting has the sign of eQVzz, for the ground level's tabulated quadrupole moment Q of +751 mb (Stone, IAEA, INDC(NDS)-0833, 2021).", "By Löwdin's projections in our DFT code, Ir's d orbitals hold 8.14 electrons, and dxy + dx²−y² − (dxz + dyz)/2 − dz² is −0.06, with z along the axis of Vzz. These counts move charge from anions to cations, so they compare only between sites with like neighbours, and to about 0.03 electron. A positive imbalance makes Vzz more positive, but uneven p orbitals, which aren't counted, often outweigh it.", "The isomer shift is against Ir metal, from the density at the nucleus by a straight line that is fitted to the measured shifts of 7 sites. So few sites make the known error itself unsure, and five of them are complex ions, which we calculated in salts of our own choice."]}, "run_times": {"this_property": ["Our DFT code, r²SCAN single point with electric field gradients (7 atoms, 2,673 k-points): 4.3 min on 4 vCPUs (Intel Xeon).", "Our DFT code, r²SCAN single point with electric field gradients on a coarser k-mesh as a check (7 atoms, 1,323 k-points): 35 s on 4 vCPUs (Intel Xeon).", "Our DFT code, r²SCAN single point (7 atoms, 672 k-points): 11 s on 16 vCPUs (AMD EPYC).", "Together these used 23 vCPU-minutes."]}}